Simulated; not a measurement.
{"formula": "Nb2Ge", "space_group": "I4/mcm", "property": "Bader charges", "method": {"name": "r²SCAN, with Bader's analysis of the density", "program": "our DFT code", "known_error": "In our tests on over 100 crystals, our DFT code's and VASP's mean charges of an element differed by 0.01 e in the median, and by about 0.3 e at most, in perchlorates, where our DFT code's match a calculation with all the electrons."}, "notes": ["A Bader charge is not an oxidation state: in a salt it's usually smaller, and in an alloy it also counts how the atoms share the space.", "Our own script averages the atoms' charges, and gives any maximum of the density on a bond between two like atoms of a non-metal or metalloid to those atoms.", "Electrons between the atoms, as in an electride, count as an atom's unless the density has a maximum there."], "caution": "The crystal's structure or ground state is in some doubt; see the notes after the results.", "values": {"mean_charges_e": {"Nb": 0.63, "Ge": -1.27}, "mean_basin_volumes_Å3": {"Nb": 16.7, "Ge": 17.7}}, "structure": {"cell": {"a": 6.195, "c": 5.325}, "sites": [["Nb", "8h", 0.1595, 0.6595, 0], ["Ge", "4a", 0, 0, 0.25]], "relaxed_in": "r²SCAN", "starting_structure": "a calculated one from the Alexandria database"}, "ground_state": {"method": "r²SCAN", "program": "our DFT code", "energy_above_hull_meV_per_atom": 85, "magnetic_order": "none"}, "notes_on_the_results": {"notes": ["The remaining notes are on the crystal's structure and ground state.", "The crystal lies 85 meV per atom above another structure of this formula, one from Alexandria in space group Pnma."]}, "run_times": {"this_property": ["Our DFT code, r²SCAN single point with Bader charges (6 atoms, 864 k-points): 13 s on 4 vCPUs (AMD EPYC)."]}}